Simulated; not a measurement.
{"formula": "Ta2O5", "space_group": "C2/m", "property": "Seebeck coefficient against doping and temperature", "of": {"carriers": "holes"}, "method": {"name": "Boltzmann equation at a constant relaxation time, on r²SCAN's bands with spin–orbit coupling", "program": "The DFT code and BoltzTraP2 26.3.1"}, "notes": ["BoltzTraP2 interpolated the bands from 473 k-points that symmetry leaves distinct, and misses further points near the edges by about 1 meV.", "Each mass is that of one parabolic band with as many holes and the same conductivity or Seebeck coefficient.", "The values without an axis are for grains of all orientations side by side. In so low a symmetry the axes are the conductivity's principal ones, which are found anew at each doping and temperature.", "While one sign of carrier conducts, the coefficient depends on how the relaxation time changes with energy, and not on its length. The second set of values has scattering in proportion to the density of states, which in doped crystals missed measurements by more, nearly always falling short, and sometimes had the wrong sign.", "Doping only moves the Fermi level in the static crystal's bands, which is crude at 10²¹ per cm³. Phonon drag and polarons are left out, and whether the crystal can be so doped or so heated isn't calculated.", "The remaining notes are on the crystal's structure and ground state.", "The gap in r²SCAN is typically 20 to 30% too narrow, by our tests."], "caution": "Some of these results are doubtful; see the notes after them.", "values": {"net_doping_per_cm3": [1e+18, 1e+19, 1e+20, 1e+21], "seebeck_coefficient_microvolt_per_K": {"300 K": [666, 467, 271, 101], "600 K": [752, 554, 357, 172], "900 K": [806, 607, 410, 219]}, "seebeck_coefficient_with_scattering_by_density_of_states_microvolt_per_K": {"300 K": [639, 441, 244, 58], "600 K": [706, 507, 310, 122], "900 K": [757, 558, 361, 173]}, "seebeck_coefficient_by_axis_microvolt_per_K": {"best conducting": {"300 K": [668, 470, 273, 102], "600 K": [757, 558, 361, 178], "900 K": [812, 613, 416, 225]}, "second": {"300 K": [661, 463, 266, 99], "600 K": [744, 546, 349, 163], "900 K": [794, 596, 398, 207]}, "third": {"300 K": [666, 468, 274, 107], "600 K": [744, 546, 348, 154], "900 K": [784, 586, 387, 192]}}, "conductivity_over_relaxation_time_1e18_per_ohm_m_s": {"300 K": [0.012, 0.12, 1.2, 11], "600 K": [0.011, 0.11, 1.1, 10], "900 K": [0.01, 0.1, 1.0, 9.8]}, "conductivity_over_relaxation_time_by_axis_1e18_per_ohm_m_s": {"best conducting": {"300 K": [0.023, 0.23, 2.3, 22], "600 K": [0.022, 0.22, 2.2, 21], "900 K": [0.021, 0.21, 2.0, 20]}, "second": {"300 K": [0.011, 0.11, 1.1, 10], "600 K": [0.0099, 0.099, 0.98, 9.2], "900 K": [0.0087, 0.087, 0.87, 8.2]}, "third": {"300 K": [0.0014, 0.014, 0.14, 1.4], "600 K": [0.0013, 0.013, 0.13, 1.2], "900 K": [0.0011, 0.011, 0.11, 1.0]}}, "fermi_level_below_the_valence_band_top_eV": {"300 K": [-0.14, -0.08, -0.02, 0.08], "600 K": [-0.33, -0.21, -0.09, 0.05], "900 K": [-0.55, -0.37, -0.19, 0.01]}, "conductivity_mass_in_electron_masses": {"300 K": [2.4, 2.4, 2.4, 2.5], "600 K": [2.6, 2.6, 2.6, 2.7], "900 K": [2.8, 2.8, 2.8, 2.9]}, "seebeck_mass_in_electron_masses": {"300 K": [3.8, 3.8, 3.7, 3.7], "600 K": [3.7, 3.7, 3.7, 3.8], "900 K": [3.7, 3.7, 3.7, 3.8]}, "highest_power_factor_over_relaxation_time_1e10_W_per_m_K2_s": {"300 K": 12, "600 K": 31, "900 K": 47}, "doping_at_that_power_factor_per_cm3": {"300 K": 5e+20, "600 K": 1e+21, "900 K": 1e+21}, "seebeck_coefficient_at_that_power_factor_microvolt_per_K": {"300 K": 140, "600 K": 172, "900 K": 219}, "gap_of_these_bands_eV": 2.81}, "structure": {"cell": {"a": 12.996, "b": 3.836, "c": 3.879, "beta": 90.36}, "sites": [["Ta", "4i", 0.1459, 0, 0.0296], ["O", "2a", 0, 0, 0], ["O", "4i", 0.1491, 0, 0.5081], ["O", "4i", 0.3148, 0, 0.9983]], "relaxed_in": "r²SCAN", "starting_structure": "a calculated one from the Open Quantum Materials Database"}, "ground_state": {"method": "r²SCAN", "program": "dft", "energy_above_hull_meV_per_atom": 14, "magnetic_order": "none"}, "notes_on_the_results": {"notes": ["The bands have a gap of 2.81 eV, against a gap of 2.84 eV without spin–orbit coupling.", "Within 0.3 eV of their top, the valence bands have maxima at the zone-boundary point k = (0.5, 0.5, −0.5) (one valley) and at a point near k = (0, 0.5, 0.5) (2 valleys, 0.10 eV lower). Here k is in the reciprocal axes of the conventional cell. Valleys with a barrier of under 15 meV between them count as one.", "The highest power factor is sought among the dopings of 10¹⁷ to 10²¹ per cm³ that give the coefficient the carriers' own sign, and leave the Fermi level within 0.5 eV of the gap. At 600 and 900 K it is still rising at one of those limits.", "The remaining notes are on the crystal's structure and ground state.", "The crystal lies 14 meV per atom above another structure of this formula, one built by analogy with a form of Nb₂O₅, in space group C2/c."], "on_the_method": {"known_error": "In our only tests with gaps over 1 eV in r²SCAN, on three oxides and TiCoSb, whose gaps reach 2.2 eV, it fell short of all 14 measured coefficients, typically by a third."}}, "run_times": {"this_property": ["r²SCAN+SOC single point with band energies, 3 runs (7 atoms, 100 k-points): from 9 s (bands at 116 k-points) to 16 s (bands at 259 k-points) on 16 vCPUs (AMD EPYC), summing to 34 s.", "BoltzTraP2, band interpolation and Boltzmann transport (7 atoms, 8 bands, 473 irreducible k-points): 8 s on 4 vCPUs (Intel Xeon).", "BoltzTraP2, band interpolation and search for valleys (7 atoms, 8 bands, 473 irreducible k-points): 5 s on 4 vCPUs (Intel Xeon).", "Together these used 9.9 vCPU-minutes."]}}